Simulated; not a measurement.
{"formula": "Sc5NbCo6", "space_group": "Immm", "property": "Bader charges", "method": {"name": "r²SCAN, with Bader's analysis of the density", "program": "our DFT code", "known_error": "In our tests on over 100 crystals, our DFT code's and VASP's mean charges of an element differed by 0.01 e in the median, and by about 0.3 e at most, in perchlorates, where our DFT code's match a calculation with all the electrons."}, "notes": ["Sites are numbered by element in the order of the structure's list, and are given only where an element's atoms differ by 0.05 e or more.", "A Bader charge is not an oxidation state: in a salt it's usually smaller, and in an alloy it also counts how the atoms share the space.", "Our own script averages the atoms' charges, and gives any maximum of the density on a bond between two like atoms of a non-metal or metalloid to those atoms.", "Electrons between the atoms, as in an electride, count as an atom's unless the density has a maximum there.", "The remaining notes are on the crystal's structure and ground state.", "r²SCAN can give a metal moments that are too large, or that the real one lacks, and can choose the wrong order."], "structure": {"cell": {"a": 4.421, "b": 6.257, "c": 13.279}, "sites": [["Sc", "2a", 0, 0, 0], ["Sc", "4i", 0, 0, 0.3307], ["Sc", "4j", 0.5, 0, 0.1658], ["Nb", "2d", 0.5, 0, 0.5], ["Co", "4h", 0, 0.2329, 0.5], ["Co", "8l", 0, 0.2586, 0.1607]], "relaxed_in": "r²SCAN", "starting_structure": "a calculated one from the Alexandria database"}, "values": {"mean_charges_e": {"Sc": 1.44, "Nb": 0.82, "Co": -1.34}, "charges_of_unlike_sites_e": {"Co1": -1.24, "Co2": -1.39}, "mean_basin_volumes_Å3": {"Sc": 10.6, "Nb": 15.2, "Co": 19.2}}, "ground_state": {"method": "r²SCAN", "program": "our DFT code", "energy_above_hull_meV_per_atom": 0, "magnetic_order": "ferromagnetic"}, "run_times": {"this_property": ["Our DFT code, r²SCAN single point with Bader charges (12 atoms, 480 k-points, spin-polarised): 50 s on 16 vCPUs (AMD EPYC)."]}}